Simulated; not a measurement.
{"formula": "Se2F", "space_group": "P1", "property": "band gap", "method": {"name": "HSE06, without phonons or spin–orbit coupling, but for the values that name the coupling", "program": "dft", "known_error": "In our tests on 150 semiconductors to which it gave 1 to 4 eV, HSE06 missed the measured gap by 0.3 eV on average, and was up to about 1 eV too narrow in ionic ones."}, "notes": ["HSE06's band edges were sought on its k-mesh, at points where the ground state's bands lie at or near their edges, and where its own levels pointed to a narrower gap. So a place that symmetry doesn't fix is usually taken from those bands, and is only rough.", "Coordinates of k are in the reciprocal axes of the conventional cell."], "caution": "The crystal's structure or ground state is in some doubt; see the notes after the results.", "values": {"band_gap_eV": 1.85, "gap_type": "indirect", "valence_top_at": "zone-boundary point k = (0, 0.5, −0.5)", "conduction_bottom_at": "near k = (0.25, −0.38, 0.31)", "least_direct_gap_eV": 1.88, "least_direct_gap_at": "zone-boundary point k = (0, 0.5, −0.5)", "band_gap_with_spin_orbit_eV": 1.81}, "structure": {"cell": {"a": 4.724, "b": 6.203, "c": 5.587, "alpha": 113.95, "beta": 113.12, "gamma": 93.83}, "sites": [["Se", "1a", 0, 0, 0], ["Se", "1a", 0.1832, 0.653, 0.7511], ["Se", "1a", 0.7078, 0.4829, 0.326], ["Se", "1a", 0.464, 0.2284, 0.4614], ["F", "1a", 0.1498, 0.1831, 0.8524], ["F", "1a", 0.8981, 0.8356, 0.1921]], "relaxed_in": "r²SCAN+rVV10", "starting_structure": "a calculated one from the Alexandria database"}, "ground_state": {"method": "r²SCAN+rVV10", "program": "dft", "energy_above_hull_meV_per_atom": 96, "band_gap_eV": 1.25, "magnetic_order": "none"}, "notes_on_the_results": {"notes": ["The gap with spin–orbit coupling is HSE06's, less the 0.04 eV that the coupling takes from the gap in r²SCAN on this structure.", "The remaining notes are on the crystal's structure and ground state.", "The crystal's relaxation moved far from the starting structure."]}, "run_times": {"this_property": ["HSE06 single point with band energies (6 atoms, 150 k-points, bands at 9 k-points): 33 s on 16 vCPUs (AMD EPYC).", "r²SCAN single point, 2 runs (6 atoms): 8 s (80 k-points) and 20 s (294 k-points) on 4 vCPUs (AMD EPYC).", "r²SCAN single point with band energies (6 atoms, 80 k-points, bands at 279 k-points): 9 s on 16 vCPUs (AMD EPYC).", "r²SCAN single point with band energies, 3 runs (6 atoms, 80 k-points): from 7 s (bands at 15 k-points) to 13 s (bands at 61 k-points) on 4 vCPUs (AMD EPYC), summing to 29 s.", "r²SCAN+SOC single point with band energies (6 atoms, 80 k-points, with a search for the band edges over many further k-points): 21 s on 16 vCPUs (AMD EPYC).", "Together these used 21 vCPU-minutes.", "Of these, the runs added for a study of the band edges with spin–orbit coupling (methods run: r²SCAN, r²SCAN+SOC) used 12 vCPU-minutes.", "A calculation may also rest on runs that weren't added for it."]}}